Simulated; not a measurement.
{"formula": "La2Pd3Cu2", "space_group": "Cmcm", "property": "optical response and colour of a metal", "method": {"name": "r²SCAN", "program": "dft", "known_error": "In our tests on 21 metals, its reflectance near 633 nm missed the measured one by 4 percentage points in the median, but by 19 to 28 in copper, TiN and AuAl₂, and in an earlier test by 38 in VN."}, "notes": ["The spectrum is that of independent particles, without local fields or spin–orbit coupling. The free electrons' damping isn't calculated, but taken as 0.1 eV. The transitions between bands are smeared by 0.1 eV, and their lifetimes, which would smooth peaks and dips, are left out.", "A reflectance is a flat surface's at normal incidence, and the colour is that of its mirror reflection in daylight. They and ε are means over polarisations. The film is free-standing and has that mean ε, and the sunlight is AM1.5G. The sphere is far smaller than the wavelength, and a value for a range is a mean over photon energy. The dip is the lowest clear local minimum from 390 to 750 nm, and its place is only rough.", "r²SCAN puts the filled d bands of Cu too high, so any transitions from them begin too low, in a true metal by some tenths of an eV. r²SCAN misplaces the f levels of La, so the transitions from or to them are unreliable.", "The lowest plasmon is taken as the first energy at which ε₁ rises through zero with an ε₂ under 2, or under 5 if that zero is sharp. The strongest peak of energy loss can lie far higher. Over 8 eV ε₁ often grazes zero, so the plasmon can be many eV wide, and another zero could have counted. Its energy hasn't been tested against measurement."], "values": {"unscreened_plasma_energy_of_free_electrons_eV": 2.99, "least_unscreened_plasma_energy_over_polarisations_eV": 2.53, "polarisation_of_plasmon_and_onset": "along a", "lowest_plasmon_eV": 10.3, "interband_onset_eV": null, "reflectance_percent": {"450 nm": 46, "550 nm": 48, "633 nm": 51, "650 nm": 52}, "permittivity_at_633_nm": {"ε1": -0.8, "ε2": 16}, "dip_in_reflectance": {"wavelength_nm": 480, "reflectance_percent": 45}, "interband_ε2": {"0.5 eV": 59, "0.75 eV": 51, "1 eV": 36, "1.25 eV": 21, "1.5 eV": 19, "2 eV": 15, "3 eV": 14, "5 eV": 7.4}, "plasmonic_quality_−ε1/ε2_at_633_nm": 0.05, "colour_CIELAB": {"L*": 75, "a*": 2, "b*": 2, "C*": 3}, "sunlight_absorbed_by_an_opaque_piece_percent": 45, "daylight_through_a_10_nm_film_percent": 30, "width_of_hyperbolic_range_eV": 0.0, "absorption_of_a_small_sphere_in_water_um2_per_um3": {"400 to 700 nm": 16, "700 to 1350 nm": 6.4}, "mean_interband_ε2_from_800_to_2500_nm": 35}, "structure": {"cell": {"a": 4.134, "b": 18.92, "c": 7.25}, "sites": [["La", "4c", 0, 0.0667, 0.25], ["La", "4c", 0, 0.8406, 0.25], ["Pd", "4c", 0, 0.2218, 0.25], ["Pd", "8f", 0, 0.4342, 0.0606], ["Cu", "8f", 0, 0.3023, 0.5537]], "relaxed_in": "r²SCAN", "starting_structure": "a calculated one from the Alexandria database"}, "ground_state": {"method": "r²SCAN", "program": "dft", "energy_above_hull_meV_per_atom": 58, "magnetic_order": "none"}, "notes_on_the_results": {"notes": ["The free electrons' plasma energy is 2.99 eV (3.4 along a, 2.5 along b and 3.0 along c). The plasmon is given for light polarised along a, where the crystal conducts best. That polarisation's ε₁ first rises through zero at 0.63 eV, but with an ε₂ of 43 that is too damped to count as a plasmon. The lowest zero that is sharp, or has little loss, is the plasmon at 10.30 eV.", "For light polarised along a, the ε₂ of the transitions between bands is already over 1 at 0.3 eV, the lowest energy that is looked at, so no onset is given. A clear window, in which it stays under 1 just above the plasmon, is looked for only where the plasmon lies under 5 eV.", "At 633 nm, by axis, ε is 1.1 + 15i along a, 1.1 + 14i along b and −4.5 + 18i along c. Depending on the polarisation, it reflects 48% along a, 47% along b and 58% along c, a contrast of 10 points by the unrounded values.", "The absorption of a small sphere of it in water has no strong, clear peak between 0.5 and 5 eV, but rises to 73 μm² per μm³ by 5 eV. The sphere's plasmon needs ε₁ near −3.5 and a small ε₂.", "From 1.45 eV to 2.49 eV, ε₁ is negative for one polarisation and positive for another, and that is the widest of several such stretches. But to count as hyperbolic it has to be larger in size than ε₂ in both, and no such range is 0.05 eV wide. Within that stretch it comes nearest at 2.06 eV, where ε is 2.6 + 14i along a, 1.9 + 15i along b and −3.0 + 16i along c."]}, "run_times": {"this_property": ["r²SCAN single point with independent-particle optics (14 atoms, 240 k-points, 120-point k-mesh for the optics, 277 bands, k·p interpolation between the k-points): 7.4 min on 4 vCPUs (Intel Xeon)."]}}